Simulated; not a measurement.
{"formula": "RbMgF3", "space_group": "P6_3/mmc", "property": "relaxed structure and formation energy", "method": {"name": "r²SCAN", "program": "dft", "known_error": "On oxides and halides in our tests, it missed measured formation enthalpies by 0.07 eV per atom and volumes by 1% on average. Its competing phases and elements may have used any of our builds. Put on one zero, their energies agreed within 0.13 meV per atom in nine of ten, but about one magnetic run in fifty ended in another state."}, "notes": ["A learned potential took the relaxation's first steps, and DFT finished it. No distortion of lower symmetry was looked for, except any that an order of spins or orbitals brings, so the crystal may be unstable against one.", "The hull is built from a list of measured and predicted phases of these elements, in the same method. Most of those were relaxed by a learned potential and then loosely by DFT, which in a few left the potential's cell as it was.", "A label such as Rb1 counts that element's sites, in the structure's order.", "The formation energy is relative to bcc Rb, hcp Mg and F₂ molecules.", "The gap of a halide in r²SCAN is typically 25 to 35% too narrow, by our tests."], "values": {"formation_energy_eV_per_atom": -3.537, "energy_above_hull_meV_per_atom": 0, "cohesive_energy_eV_per_atom": 4.56, "band_gap_eV": 8.0, "gap_is_direct": true, "least_direct_gap_eV": 8.0, "density_g_per_cm3": 3.98, "volume_Å3_per_atom": 13.91, "magnetic_order": "none", "dimensions_of_bonding": 3, "is_polar": false, "nearest_neighbours_Å": {"Mg–F": 1.98, "Rb–F": 2.87}, "neighbours": {"Rb1": "12 F (6 at 2.92 and 6 at 2.94 Å) [RbF₁₂ anticuboctahedron]", "Rb2": "12 F (3 at 2.87, 6 at 2.92 and 3 at 3.03 Å) [RbF₁₂ cuboctahedron]", "Mg1": "6 F at 2.02 Å [MgF₆ octahedron]", "Mg2": "6 F (3 at 1.98 and 3 at 2.02 Å) [MgF₆ octahedron, angles 79 to 95°]", "F1": "2 Mg at 2.02 Å (86° apart) and 4 Rb (2 at 2.87 and 2 at 2.92 Å)", "F2": "2 Mg at 1.98 and 2.02 Å (178° apart) and 4 Rb (2 at 2.92, 1 at 2.94 and 1 at 3.03 Å)"}, "shortest_distances_of_other_pairs_Å": {"Mg–Mg": 2.76, "Rb–Mg": 3.45, "Rb–Rb": 4.0}, "lowest_mixture_of_other_formulas": [{"formula": "Rb4Mg3F10", "space_group": "I4/mmm", "share_of_atoms": 0.85, "formation_energy_eV_per_atom": -3.47, "structure_is_from": "Alexandria"}, {"formula": "MgF2", "space_group": "P4_2/mnm", "share_of_atoms": 0.15, "formation_energy_eV_per_atom": -3.835, "structure_is_from": "the Materials Project"}], "energy_above_that_mixture_meV_per_atom": -12}, "structure": {"cell": {"a": 5.827, "c": 14.191}, "sites": [["Rb", "2b", 0, 0, 0.25], ["Rb", "4f", "1/3", "2/3", 0.0977], ["Mg", "2a", 0, 0, 0], ["Mg", "4f", "1/3", "2/3", 0.6528], ["F", "6h", 0.5202, 0.0404, 0.25], ["F", "12k", 0.1659, 0.3318, 0.5797]], "relaxed_in": "r²SCAN", "before_relaxation": {"source": "a calculated one from the Materials Project", "space_group": "P6_3/mmc", "cell": {"a": 5.822, "c": 14.183}, "sites": [["Rb", "2b", 0, 0, 0.25], ["Rb", "4f", "1/3", "2/3", 0.0979], ["Mg", "2a", 0, 0, 0], ["Mg", "4f", "1/3", "2/3", 0.6529], ["F", "6h", 0.5201, 0.0402, 0.25], ["F", "12k", 0.1661, 0.3322, 0.5797]]}}, "notes_on_the_results": {"notes": ["Through its 6 F, Mg1 shares corners with 6 Mg (Mg–F–Mg 178°). Through its 6 F, Mg2 shares a face with 1 Mg, and corners with 3 Mg (Mg–F–Mg 178°). That count leaves out Rb.", "Another structure of this formula, one from the Materials Project in space group Pm-3m, lies 4 meV per atom below the crystal, which counts as a tie, and its volume is about 4% smaller.", "The relaxed crystal is itself among the listed phases, one from the Materials Project, and the Materials Project or the COD lists a sample in its space group.", "No moments survive from a start with parallel spins.", "The band gap is direct, at Γ."]}, "run_times": {"relaxation_and_ground_state": ["r²SCAN single point (30 atoms, 32 k-points, spin-polarised): 21 s on 4 vCPUs (AMD EPYC).", "r²SCAN single point (30 atoms, 147 k-points): 7 s on 16 vCPUs (AMD EPYC).", "r²SCAN relaxation (30 atoms, 32 k-points, 5 steps): 7 s on 16 vCPUs (AMD EPYC).", "r²SCAN single point with band energies (30 atoms, 32 k-points, bands at 40 k-points): 10 s on 16 vCPUs (AMD EPYC).", "r²SCAN single point with band energies (30 atoms, 32 k-points, bands at 3 k-points): 13 s on 4 vCPUs (AMD EPYC).", "Together these used 8.7 vCPU-minutes."]}}